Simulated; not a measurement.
{"formula": "HfNbNi2Si4", "space_group": "P4mm", "property": "Bader charges", "method": {"name": "r²SCAN, with Bader's analysis of the density", "program": "our DFT code", "known_error": "In our tests on over 100 crystals, our DFT code's and VASP's mean charges of an element differed by 0.01 e in the median, and by about 0.3 e at most, in perchlorates, where our DFT code's match a calculation with all the electrons."}, "notes": ["Sites are numbered by element in the order of the structure's list, and are given only where an element's atoms differ by 0.05 e or more.", "A Bader charge is not an oxidation state: in a salt it's usually smaller, and in an alloy it also counts how the atoms share the space.", "Our own script averages the atoms' charges, and gives any maximum of the density on a bond between two like atoms of a non-metal or metalloid to those atoms.", "Electrons between the atoms, as in an electride, count as an atom's unless the density has a maximum there.", "The values leave out spin–orbit coupling.", "The remaining notes are on the crystal's structure and ground state.", "r²SCAN can give a metal moments that are too large, or that the real one lacks, and can choose the wrong order."], "caution": "The crystal's structure or ground state is in some doubt; see the notes after the results.", "values": {"mean_charges_e": {"Hf": 1.55, "Nb": 1.05, "Ni": -0.46, "Si": -0.42}, "charges_of_unlike_sites_e": {"Si1": -0.25, "Si2": -0.42, "Si3": -0.5}, "mean_basin_volumes_Å3": {"Hf": 13.4, "Nb": 13.9, "Ni": 11.9, "Si": 15.7}}, "structure": {"cell": {"a": 3.594, "c": 8.822}, "sites": [["Hf", "1a", 0, 0, 0], ["Nb", "1b", 0.5, 0.5, 0.4654], ["Ni", "2c", 0.5, 0, 0.7278], ["Si", "1a", 0, 0, 0.5629], ["Si", "1b", 0.5, 0.5, 0.8857], ["Si", "2c", 0.5, 0, 0.2397]], "relaxed_in": "r²SCAN", "starting_structure": "a calculated one from the Open Quantum Materials Database"}, "ground_state": {"method": "r²SCAN", "program": "our DFT code", "energy_above_hull_meV_per_atom": 82, "magnetic_order": "ferromagnetic", "kind_of_order_is_decided_in_this_method": false}, "notes_on_the_results": {"notes": ["The remaining notes are on the crystal's structure and ground state.", "The magnetic order is undecided, since the lowest states are too close to rank with confidence."]}, "run_times": {"this_property": ["Our DFT code, r²SCAN single point with Bader charges (8 atoms, 784 k-points, spin-polarised): 1.7 min on 4 vCPUs (AMD EPYC)."]}}